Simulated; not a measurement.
{"formula": "RhAs2", "space_group": "P2_1/c", "property": "point defect", "of": {"defect": "As vacancy", "site": ["As", "4e", 0.3434, 0.6274, 0.1311]}, "method": {"name": "HSE06 supercell at one k-point, with the atoms held where r²SCAN left them after a search in PBEsol, and corrected for its size", "program": "VASP 6.6.1, with our DFT code for the band gap and the permittivities, and pydefect 0.10.1 for the correction", "known_error": "This sort of defect wasn't checked systematically, but donors' levels deeper than 0.1 eV were 0.3 eV from measured ones on average, and anion vacancies' 0.5 eV."}, "caution": "Some of these results are doubtful; see the notes after them.", "values": {"host_band_gap_eV": 0.72, "stable_charges": [0, -1], "further_charges_may_be_stable": true, "transition_levels": [{"charges": "0/-1", "above_valence_band_eV": 0.45, "below_conduction_band_eV": 0.27}]}, "structure": {"cell": {"a": 6.092, "b": 6.106, "c": 6.178, "beta": 114.17}, "sites": [["Rh", "4e", 0.2278, 0.0009, 0.2114], ["As", "4e", 0.1614, 0.1291, 0.8182], ["As", "4e", 0.3434, 0.6274, 0.1311]], "relaxed_in": "r²SCAN", "starting_structure": "a calculated one from the Materials Project"}, "ground_state": {"method": "r²SCAN", "program": "our DFT code", "energy_above_hull_meV_per_atom": 0, "magnetic_order": "none"}, "notes_on_the_results": {"notes": ["Charges from +3 to −3 were calculated, in a supercell of 72 atoms whose images lie 11.3 Å apart. There, at one mean-value k-point, away from Γ, VASP relaxed 22 defect structures with PBEsol, and then, with r²SCAN, the best at each charge that the defect held. A relaxation stops, often at its first step in the second functional, once it is predicted to gain under 4 meV more in the first or 8 meV in the second, and that gain is counted. One that runs out of steps may have up to 50 meV left. The size correction (after Kumagai and Oba) uses a static permittivity of 28 to 30 by axis, from our DFT code's perturbation theory with r²SCAN. That functional gives this crystal a direct gap of only 0.54 eV, so the permittivity is a rough one, from a coarse k-mesh that avoids the points of high symmetry. Of two sites it is on the one that is lowest at a charge of +1, by 0.05 eV in PBEsol. Its other charges were started only there, and on another site its levels may differ.", "VASP then ran HSE06 on five of the defect's structures and on the perfect cell, with the atoms held. Those are the states that were stable in r²SCAN or might become so, and the hybrid hasn't tested any other charge. The valence-band top is the perfect cell's highest level, moved by r²SCAN's step from its k-point to the true top, and the gap of 0.7 eV is HSE06's by our DFT code.", "A charge of +1 or −2 isn't counted, since its last carriers may belong to the host, and stay near the defect only in so small a cell. But it may be a real state of the defect.", "As the Fermi level rises through the gap, the defect's charge seems to go from +1 to 0, then −1, then −2. (+1/0) isn't settled, and came out 0.26 eV above the valence-band top and 0.47 eV below the conduction-band bottom. (0/−1) lies 0.45 eV above the valence-band top and 0.27 eV below the conduction-band bottom. (−1/−2) isn't settled, and came out 0.53 eV above the valence-band top and 0.19 eV below the conduction-band bottom.", "Counting from the valence-band top, the study from r²SCAN's energies, in the same gap, has (0/−1) at 0.44 eV.", "At a charge of +1, its nearest As (at first 2.46 Å away) moves about 0.25 Å inwards, and its 3 nearest Rh (at first 2.51 Å away) move about 0.05 Å outwards. At a charge of 0, with one unpaired electron and 33% of the atoms' spin on one Rh, its nearest As (at first 2.46 Å away) moves about 0.25 Å inwards, and its 3 nearest Rh (at first 2.51 Å away) move about 0.05 Å outwards. At a charge of −1, its nearest As (at first 2.46 Å away) moves about 0.25 Å inwards, and its 3 nearest Rh (at first 2.51 Å away) move about 0.05 Å outwards. At a charge of −2, with one unpaired electron and 37% of the atoms' spin on one Rh, its nearest As (at first 2.46 Å away) moves about 0.25 Å inwards, and its 3 nearest Rh (at first 2.51 Å away) move about 0.05 Å outwards.", "That near the conduction-band bottom, and at so high a charge, (−1/−2) may not lie in the gap at all, given the error of the correction for the cell's size.", "The study in r²SCAN has these doubts, which the hybrid hasn't tested. A separate search, for the crystal's doping limits, found this defect lower, with a formation energy at the valence-band top of 2.42 eV at a charge of −1 and 3.23 eV at −2, though perhaps on another site. So a stable charge or a level may be missing or wrong here.", "The remaining notes are on the crystal's structure and ground state.", "An estimate puts this formula's other structure higher. It rests on a stored DFT result in ABINIT's r²SCAN, shifted by a fit to the scale of our DFT code's r²SCAN. Only the shift depends on a structure that a learned potential relaxed.", "In r²SCAN, a gap as narrow as this crystal's is often half the real one, or less."]}, "run_times": {"this_property": ["Our DFT code, r²SCAN single point (12 atoms, 48 k-points): 6 s on 4 vCPUs (AMD EPYC).", "Our DFT code, HSE06 single point with band energies (12 atoms, 72 k-points, bands at 7 k-points): 2.9 min on 16 vCPUs (AMD EPYC).", "Our DFT code, r²SCAN single point with band energies (12 atoms, 96 k-points, bands at 4 k-points): 9 s on 4 vCPUs (AMD EPYC).", "Our DFT code, r²SCAN DFPT permittivity and Born charges with their ground state (12 atoms, 40 k-points): 3.3 min on 16 vCPUs (AMD EPYC).", "Our DFT code, r²SCAN DFPT Γ-point phonons with their ground state (12 atoms, 40 k-points): 11 min on 16 vCPUs (AMD EPYC).", "pydefect, finite-size charge corrections, 28 runs: 2 to 4 s each on 4 vCPUs (AMD EPYC), summing to 77 s.", "Its runs, timed or not, include those on the perfect crystal, and the semilocal search for the defect's structures."]}}